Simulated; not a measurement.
{"formula": "Ba5Sn2", "space_group": "C2/c", "property": "electric field gradients and quadrupole couplings", "method": {"name": "r²SCAN", "program": "dft", "known_error": "In our tests on 74 crystals, 83 quadrupole couplings of various elements lay typically 10% from the measured ones, and within 25% four times in five, though small ones can be far off."}, "notes": ["The gradients are for atoms at rest. Vzz is the tensor's principal value of largest size. A coupling is the size of eQVzz/h, for the isotope's tabulated quadrupole moment Q (Stone, IAEA, INDC(NDS)-0833, 2021). A site's number counts its element's sites in the structure's order.", "Spin–orbit coupling is left out, which can move the gradients at and beside Sn. In our tests it moved some heavy elements' by next to nothing, and Bi's in Bi₂Se₃ by over half."], "caution": "Some of these results are doubtful; see the notes after them.", "values": {"sites": {"Ba1": {"Vzz_1e21_V_per_m2": -4.53, "asymmetry": 0.29, "Vzz_axis": "at 29° to its shortest bond (to Sn)", "isotope": "137Ba", "quadrupole_coupling_size_MHz": 25.9, "highest_NQR_line_MHz": 13.1}, "Ba2": {"Vzz_1e21_V_per_m2": 6.23, "asymmetry": 0.66, "Vzz_axis": "at 52° to its shortest bond (to Sn)", "isotope": "137Ba", "quadrupole_coupling_size_MHz": 35.5, "highest_NQR_line_MHz": 19.0}, "Ba3": {"Vzz_1e21_V_per_m2": -7.2, "asymmetry": 0.43, "Vzz_axis": "towards a neighbouring Sn", "isotope": "137Ba", "quadrupole_coupling_size_MHz": 41.1, "highest_NQR_line_MHz": 21.2}, "Sn": {"Vzz_1e21_V_per_m2": 5.79, "asymmetry": 0.37}}}, "structure": {"cell": {"a": 19.143, "b": 8.379, "c": 8.336, "beta": 93.44}, "sites": [["Ba", "4e", 0, 0.0318, 0.25], ["Ba", "8f", 0.0869, 0.3617, 0.9552], ["Ba", "8f", 0.2275, 0.0473, 0.2933], ["Sn", "8f", 0.1082, 0.2373, 0.5402]], "relaxed_in": "r²SCAN", "starting_structure": "a calculated one from the Alexandria database"}, "ground_state": {"method": "r²SCAN", "program": "dft", "energy_above_hull_meV_per_atom": 52, "magnetic_order": "none"}, "notes_on_the_results": {"notes": ["At Sn, a coarser mesh of k-points may change the gradient by up to a quarter, or by 0.04 × 10²¹ V/m² where it is small."]}, "run_times": {"this_property": ["r²SCAN single point with electric field gradients, 2 runs (14 atoms): 15 s (144 k-points) and 43 s (320 k-points) on 16 vCPUs (AMD EPYC)."]}}